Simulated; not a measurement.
{"formula": "TlBaCeBr6", "space_group": "P-31c", "property": "effective masses", "method": {"name": "r²SCAN+U without spin–orbit coupling or phonons, as the bare bands' conductivity masses, averaged over each edge's carriers at 300 K", "program": "The DFT code and BoltzTraP2 26.3.1", "known_error": "Our tests don't cover masses that fail their checks, or that are from a gap under 0.1 eV."}, "notes": ["Values are capped at 50 mₑ. A heavier mass is only rough, and the interpolation's noise can make it far too light.", "These masses can depend strongly on the U, and with the same U two codes differed by a quarter in one of our tests. Real carriers in such a crystal may hop as small polarons, which are left out.", "The remaining notes are on the crystal's structure and ground state.", "In our tests on UO₂, CeO₂ and CeF₃, the gap in r²SCAN+U was about 1 to 3 eV too narrow (against the measured gaps in Chen and Kaltsoyannis, J. Phys. Chem. C 126, 11426, 2022; Lukens et al., Chemical Science, 2023; and Itoh et al., Journal of Luminescence, 2009).", "r²SCAN+U can choose the wrong magnetic order, or give one to a crystal that really has none."], "caution": "Some of these results are doubtful; see the notes after them.", "values": {"electron_mass_mₑ": null, "hole_mass_mₑ": null}, "structure": {"cell": {"a": 8.079, "c": 13.365}, "sites": [["Tl", "2b", 0, 0, 0], ["Ba", "2c", "1/3", "2/3", 0.25], ["Ce", "2d", "2/3", "1/3", 0.25], ["Br", "12i", 0.0284, 0.3719, 0.6271]], "relaxed_in": "r²SCAN+U (U = 1 eV on Ce)", "starting_structure": "a calculated one from the Alexandria database"}, "ground_state": {"method": "r²SCAN+U", "program": "dft", "energy_above_hull_meV_per_atom": 62, "magnetic_order": "ferromagnetic", "kind_of_order_is_decided_in_this_method": false}, "notes_on_the_results": {"notes": ["Carrier masses, by BoltzTraP2 on the DFT code's bands in r²SCAN+U without spin–orbit coupling, whose gap is 2.14 eV. They are averaged over the carriers in all of a band edge's valleys at 300 K, with one relaxation time. The figures in these notes are only a guide, and aren't given as values.", "Electrons, whose edge lies at M: 260 mₑ in the ab plane and 230 along c, with a harmonic mean of 250. Their density-of-states mass, that of one band with both spins which would hold as many carriers as all their valleys do, is 28.1 mₑ. Two bands of one spin meet at the edge, to within 5 meV. The other spin's edge lies about 0.85 eV higher.", "Holes, whose edge lies at Γ: over 68000 mₑ in all directions. Their band comes within 0.02 eV of that edge at M, where the gap counts as direct. Their density-of-states mass, that of one band with both spins which would hold as many carriers as all their valleys do, is 22.0 mₑ. Two bands of one spin meet at the edge, to within 5 meV. The other spin's edge lies about 0.89 eV lower.", "The interpolation failed our checks on a uniform k-mesh of 75 points, so these masses are from one of 14,297, with any finer points near the band edges.", "These masses aren't settled, since they fail our usual checks: the holes' interpolated slopes are too far from the calculated ones.", "The remaining notes are on the crystal's structure and ground state.", "The magnetic order is undecided, since the lowest states are too close to rank with confidence. The spins lie 8.1 Å or more apart and hardly couple, so they would be paramagnetic at all but the lowest temperatures."]}, "run_times": {"this_property": ["r²SCAN+U single point with band energies, 67 runs (18 atoms, 75 k-points, spin-polarised): from 43 s (bands at 36 k-points) to 19 min (bands at 444 k-points) on 16 vCPUs, summing to 5.6 h.", "BoltzTraP2, band interpolation and Boltzmann transport, 4 runs (18 atoms, 8 bands): from 4 s (12 irreducible k-points) to 5 s (40 irreducible k-points) on 4 vCPUs (AMD EPYC), summing to 17 s.", "BoltzTraP2, band interpolation and Boltzmann transport, 2 runs (18 atoms, 8 bands): 84 s (1,380 irreducible k-points) and 18 min (5,205 irreducible k-points) on 32 vCPUs.", "Together these used 100 vCPU-hours."]}}